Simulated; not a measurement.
{"formula": "CaInGaF6", "space_group": "P312", "property": "band gap under pressure", "method": {"name": "r²SCAN, from cells of slightly less and more volume with the shape and atoms relaxed, at 0 K", "program": "dft", "known_error": "In our tests of r²SCAN on nine mostly stiff crystals without moments, the gap's dE/d ln V was on average 1.0 eV from the measured one and its dE/dP 7 meV per GPa, though a soft crystal's error per GPa can be many times that."}, "notes": ["The remaining notes are on the crystal's structure and ground state.", "The gap of a halide in r²SCAN is typically 25 to 35% too narrow, by our tests."], "values": {"gap_slope_with_pressure_meV_per_GPa": -240, "gap_slope_with_log_volume_eV": 6.41, "least_direct_gap_slope_with_log_volume_eV": 5.86, "hydrostatic_bulk_modulus_GPa": 26.7}, "structure": {"cell": {"a": 5.667, "c": 5.632}, "sites": [["Ca", "1a", 0, 0, 0], ["In", "1d", "1/3", "2/3", 0.5], ["Ga", "1e", "2/3", "1/3", 0], ["F", "6l", 0.3794, 0.0661, 0.8098]], "relaxed_in": "r²SCAN", "starting_structure": "a calculated one from the Alexandria database"}, "ground_state": {"method": "r²SCAN", "program": "dft", "energy_above_hull_meV_per_atom": 69, "band_gap_eV": 4.13, "magnetic_order": "none"}, "notes_on_the_results": {"notes": ["With 2% less and more volume (steps of 0.02 in ln V), and the shape and atoms relaxed, the pressure changes by +0.56 and −0.51 GPa, which is a bulk modulus of 26.7 GPa. Each 1% of volume changes a by 0.06% and c by 0.88%.", "The r²SCAN gap changes by −128 meV when squeezed and by +128 meV when stretched, so dE/d ln V is 6.41 eV and dE/dP is −240.1 meV per GPa.", "The least direct gap changes by −117 meV when squeezed and by +117 meV when stretched, so its dE/d ln V is 5.86 eV and its dE/dP is −219.8 meV per GPa."]}, "run_times": {"this_property": ["r²SCAN relaxation in a fixed cell, 5 runs (9 atoms, 7×7×7 k-mesh): from 8 s (1 step) to 11 s (3 steps) on 16 vCPUs (AMD EPYC), summing to 44 s.", "r²SCAN single point with band energies, 3 runs (9 atoms, 4×4×4 k-mesh): from 11 s (bands at 41 k-points) to 12 s (bands at 40 k-points) on 4 vCPUs (AMD EPYC), summing to 35 s.", "Together these used 14 vCPU-minutes."]}}